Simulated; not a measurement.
{"material": "amorphous Hf₉₃Al₇ oxide", "family": "amorphous high-κ oxides", "design": {"base": "Hf", "second": "Al", "second_percent": 7, "third": null, "third_percent": 0, "fourth": null, "fourth_percent": 0, "nitrogen": 0}, "nominal_atomic_percent": {"Al": 2.36, "Hf": 31.37, "O": 66.27}, "method": "One cell of this glass, which learned potentials quenched from the melt and DFT then relaxed. One cell's values scatter about the glass's. Springs kept the hot anions from pairing. So fast a quench leaves more disorder than a real glass has, and the composition may really crystallise or unmix. VASP then calculated the cells in r²SCAN+rVV10 at one k-point, without spin. A cell counts as relaxed if no force is over 0.15 eV/Å. A learned potential proposes how the ions follow a strain or a field, and directions in which it slides are pinned. That can leave one cell's modulus a fifth too high. The moduli are Voigt's averages, an upper bound. Neighbours are counted within 1.32 times the cation's usual distance to its three nearest anions, and their means are over the cations. The mean bond length averages each kind of bond's median. The formation energy is from the elements' crystals and molecules, whose runs had their own cutoff and k-meshes, with no correction. The electrons' responses are plain r²SCAN's. The spectrum is of independent electrons on a finer mesh, with the empty bands raised by HSE06's shift. Tauc's line is fitted where α is 30,000 to 200,000 per cm, and no gap is given where it ends well below the cells' lowest transitions. The index is at 633 nm, from ε∞ in a finite field, with that spectrum's dispersion.", "check_against_measurements": {"summary": "Against measurements on dense films and bulk glasses of oxides and oxynitrides, this method's mean error, and its root-mean-square error in a change, were: density 1% low and 5% (45 cases); Young's modulus 18% low and 21% (29 cases); index 1% high and 3% (34 cases); dielectric constant κ 3% low and 37% (76 cases); Tauc gap 13% low and 23% (31 cases, and 1 with no value). Over amorphous materials of all sorts, they were 1% high and 2% for 50 bond lengths, and 1% high and 13% for 53 coordination numbers. No formation energy or thermal conductivity was compared.", "properties": {"density": {"bar": "met", "least_change_taken_as_resolved": "12%"}, "Young's modulus": {"bar": "missed, with an error in a change of 21% (23% among films), against a bar of 11% and 64% for predicting no change", "least_change_taken_as_resolved": "26%"}, "refractive index": {"bar": "missed, with an error in a change of 4.1% among films, against a bar of 3.5% and 19% for predicting no change", "least_change_taken_as_resolved": "7%"}, "dielectric constant κ": {"bar": "missed, with an error in a change of 37% (45% among films), against a bar of 15% and 90% for predicting no change", "least_change_taken_as_resolved": "57%"}, "Tauc gap": {"bar": "missed, with an error in a change of 23%, against a bar of 9% and 39% for predicting no change", "least_change_taken_as_resolved": "26%"}, "mean bond length": {"bar": "missed, with an error in a change of 2.7% among films, against a bar of 2% and 22% for predicting no change", "least_change_taken_as_resolved": "4%"}, "mean coordination number": {"bar": "missed, with an error in a change of 13% (15% among films), against a bar of 10% and 69% for predicting no change", "least_change_taken_as_resolved": "17%"}}}, "atoms_in_the_cell": {"Al": 2, "Hf": 31, "O": 65}, "density_g_per_cm3": 9.048, "youngs_modulus_gpa": 148.485, "mean_coordination": 6.303, "mean_bond_length_angstrom": 2.091, "formation_energy_ev_per_atom": -3.697, "static_dielectric_constant": 18.14, "refractive_index": 2.061, "tauc_gap_ev": 5.474, "bulk_modulus_gpa": 139.766, "shear_modulus_gpa": 56.12, "electronic_dielectric_constant": 4.129, "hse06_gap_between_levels_at_gamma_ev": 5.313, "failures": [], "structure_from_the_learned_potential": {"cubic_cell_side_angstrom": 10.709, "positions_angstrom": {"Al": [[7.924, 1.433, 9.059], [7.323, 9.949, 4.94]], "Hf": [[4.883, 7.881, 6.837], [10.035, 0.274, 6.77], [3.123, 6.297, 2.36], [2.505, 0.084, 0.917], [7.622, 6.943, 4.915], [8.591, 1.257, 1.286], [10.565, 6.352, 3.719], [7.63, 4.673, 8.226], [7.219, 9.147, 8.282], [1.942, 9.297, 7.026], [2.563, 7.284, 9.795], [2.289, 1.919, 6.174], [5.183, 5.007, 5.187], [3.37, 3.153, 3.638], [3.966, 4.118, 7.91], [3.633, 9.714, 3.894], [5.555, 9.613, 0.689], [5.819, 3.398, 0.613], [8.176, 4.464, 2.642], [0.103, 3.561, 8.2], [10.246, 9.444, 10.072], [0.025, 10.237, 3.645], [0.252, 3.203, 2.756], [4.555, 0.687, 8.556], [8.518, 8.363, 2.003], [10.539, 5.936, 0.003], [2.622, 3.769, 0.104], [6.2, 2.102, 6.253], [9.965, 6.848, 7.438], [5.727, 1.219, 3.222], [5.765, 6.446, 10.6]], "O": [[8.749, 2.933, 8.237], [0.565, 8.042, 6.58], [1.494, 2.61, 4.29], [9.033, 8.426, 8.644], [10.113, 1.297, 2.916], [3.411, 8.789, 5.675], [0.223, 2.034, 6.795], [9.367, 3.129, 1.438], [7.078, 5.008, 4.357], [6.793, 7.958, 0.895], [6.333, 1.698, 8.235], [5.293, 9.88, 7.528], [4.217, 2.87, 9.787], [3.615, 1.163, 4.354], [4.262, 5.027, 3.428], [3.353, 3.861, 5.674], [10.344, 5.315, 1.885], [1.867, 10.251, 2.789], [0.079, 5.066, 7.083], [8.46, 6.521, 2.958], [3.079, 5.374, 9.263], [6.942, 0.03, 1.87], [5.559, 10.1, 4.305], [6.021, 4.751, 9.405], [1.775, 6.216, 3.777], [5.414, 2.896, 4.51], [6.05, 7.511, 8.757], [6.613, 10.279, 9.845], [7.906, 6.177, 6.999], [3.803, 8.049, 2.832], [7.201, 1.051, 4.885], [4.407, 5.876, 6.989], [7.068, 2.647, 2.369], [10.394, 8.307, 3.148], [2.137, 3.963, 2.108], [9.234, 10.197, 5.101], [4.515, 2.511, 1.953], [9.82, 4.244, 3.987], [1.482, 9.347, 10.648], [1.801, 6.372, 0.761], [0.638, 7.151, 9.168], [7.258, 2.205, 10.563], [7.622, 8.676, 3.762], [6.94, 5.079, 1.093], [4.318, 2.077, 6.977], [2.143, 3.197, 7.898], [2.738, 0.412, 7.601], [1.129, 10.625, 5.476], [7.096, 8.684, 6.266], [4.337, 5.098, 0.783], [0.335, 10.12, 8.24], [3.218, 8.171, 8.132], [9.622, 7.702, 0.406], [9.267, 0.656, 10.087], [9.569, 6.808, 5.368], [8.253, 0.226, 7.664], [5.552, 7.004, 5.104], [0.752, 4.134, 10.072], [6.215, 4.01, 6.799], [4.278, 7.817, 0.174], [4.007, 10.525, 10.284], [9.567, 10.046, 1.452], [9.197, 5.442, 9.248], [4.341, 10.598, 2.042], [1.886, 1.863, 0.513]]}}, "structure_relaxed_by_dft": {"cubic_cell_side_angstrom": 10.674, "positions_angstrom": {"Al": [[7.933, 1.464, 9.013], [7.304, 9.918, 4.906]], "Hf": [[4.868, 7.829, 6.813], [10.048, 10.662, 6.796], [3.15, 6.27, 2.326], [2.492, 0.102, 0.941], [7.645, 6.92, 4.903], [8.545, 1.267, 1.29], [10.553, 6.323, 3.675], [7.595, 4.66, 8.201], [7.174, 9.155, 8.262], [1.957, 9.272, 7.037], [2.516, 7.313, 9.809], [2.281, 1.838, 6.107], [5.184, 4.994, 5.161], [3.363, 3.149, 3.619], [3.962, 4.094, 7.875], [3.596, 9.664, 3.906], [5.498, 9.566, 0.696], [5.782, 3.383, 0.603], [8.143, 4.437, 2.631], [0.147, 3.449, 8.106], [10.258, 9.42, 10.096], [0.017, 10.225, 3.61], [0.273, 3.193, 2.685], [4.592, 0.683, 8.553], [8.492, 8.327, 1.994], [10.474, 5.888, 10.638], [2.588, 3.829, 0.088], [6.185, 2.091, 6.206], [9.854, 6.893, 7.444], [5.696, 1.2, 3.203], [5.766, 6.417, 10.543]], "O": [[8.749, 2.968, 8.262], [0.147, 8.531, 6.648], [1.487, 2.594, 4.25], [8.994, 8.474, 8.694], [10.078, 1.322, 2.864], [3.36, 8.672, 5.651], [0.212, 1.837, 6.797], [9.321, 3.144, 1.391], [7.088, 4.987, 4.355], [6.792, 7.944, 0.849], [6.341, 1.716, 8.193], [5.278, 9.832, 7.467], [4.169, 2.84, 9.759], [3.609, 1.156, 4.335], [4.277, 5.021, 3.395], [3.365, 3.843, 5.633], [10.345, 5.29, 1.851], [1.865, 10.197, 2.785], [0.036, 5.097, 7.183], [8.461, 6.491, 2.947], [3.047, 5.348, 9.21], [6.895, 0.02, 1.837], [5.525, 10.056, 4.317], [5.965, 4.707, 9.355], [1.803, 6.244, 3.752], [5.401, 2.89, 4.474], [6.034, 7.483, 8.714], [6.463, 10.294, 9.776], [7.887, 6.19, 6.973], [3.846, 8.025, 2.811], [7.171, 1.048, 4.819], [4.396, 5.842, 6.953], [7.044, 2.632, 2.348], [10.365, 8.283, 3.152], [2.157, 3.996, 2.106], [9.196, 10.208, 5.022], [4.494, 2.485, 1.939], [9.8, 4.228, 3.939], [1.542, 9.192, 0.055], [1.823, 6.208, 0.703], [0.61, 7.15, 9.104], [7.226, 2.208, 10.514], [7.583, 8.638, 3.74], [6.916, 5.065, 1.078], [4.314, 2.046, 6.952], [2.144, 3.143, 7.808], [2.79, 0.346, 7.535], [1.223, 10.57, 5.418], [7.165, 8.674, 6.256], [4.331, 5.071, 0.763], [0.498, 10.179, 8.442], [3.185, 8.08, 8.097], [9.659, 7.672, 0.457], [9.189, 0.627, 10.079], [9.618, 6.772, 5.367], [8.253, 0.245, 7.636], [5.586, 6.99, 5.101], [0.688, 4.077, 9.982], [6.209, 4.001, 6.762], [4.262, 7.768, 0.181], [3.948, 10.478, 10.248], [9.547, 10.026, 1.494], [8.993, 5.599, 9.283], [4.305, 10.559, 2.045], [1.825, 1.89, 0.605]]}}, "run_times": ["melt and quench on the learned potential PET-MAD-S 1.6 (with VASP's single points, to correct its pressure), 5 runs (98 to 101 atoms): 4,622 to 7,135 s each on 4 vCPUs (AMD EPYC, Intel Xeon).", "r²SCAN+rVV10 relaxation in VASP, 6 runs (98 to 101 atoms): 293 to 741 s each on 16 vCPUs (AMD EPYC, Intel Xeon).", "r²SCAN response to a field in VASP, 4 runs (98 to 101 atoms): 791 to 1,799 s each on 16 vCPUs (AMD EPYC, Intel Xeon).", "r²SCAN+rVV10 force constants in VASP, 4 runs (98 to 101 atoms): 534 to 742 s each on 16 vCPUs (AMD EPYC, Intel Xeon).", "r²SCAN+rVV10 elastic constants in VASP, 6 runs (98 to 101 atoms): 730 to 1,464 s each on 16 vCPUs (AMD EPYC, Intel Xeon).", "HSE06 levels in VASP, 4 runs (98 to 101 atoms): 159 to 302 s each on 16 vCPUs (AMD EPYC, Intel Xeon).", "r²SCAN optical spectrum in VASP, 4 runs (98 to 101 atoms): 527 to 1,118 s each on 16 vCPUs (AMD EPYC).", "melt and quench on the learned potential PET-MAD-S 1.6 (101 atoms): 3,960 s on 4 vCPUs (Intel Xeon)."]}